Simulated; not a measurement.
{"formula": "Ba3Au8Sn3", "space_group": "C2/m", "property": "relaxed structure and formation energy", "method": {"name": "r²SCAN", "program": "dft", "known_error": "On alloys and other crystals with few anions or none in our tests, it missed measured formation enthalpies by 0.05 eV per atom and volumes by 1.5% on average. Its competing phases and elements may have used any of our builds. Put on one zero, their energies agreed within 0.13 meV per atom in nine of ten, but about one magnetic run in fifty ended in another state."}, "notes": ["A learned potential took the relaxation's first steps, and DFT finished it. No distortion of lower symmetry was looked for, except any that an order of spins or orbitals brings, so the crystal may be unstable against one.", "The values with spin–orbit coupling rest on a further run, with no atom moved. All the others leave it out.", "The hull is built from a list of measured and predicted phases of these elements, in the same method. Most of those were relaxed by a learned potential and then loosely by DFT, which in a few left the potential's cell as it was.", "In our tests the cohesive energies of 22 transition metals missed by 0.4 eV per atom on average, and a compound carries its elements' errors in proportion.", "The states at the Fermi level are averaged over about 0.1 eV.", "A label such as Ba1 counts that element's sites, in the structure's order.", "The formation energy is relative to bcc Ba, fcc Au and grey Sn.", "r²SCAN puts grey tin, the reference for Sn, about 0.1 eV per atom too far below white tin, the metal (against the real difference in Mehl et al., arXiv:2010.07168). So a metal's formation energy can be about 0.1 eV too high for each Sn atom, as our fit to measured intermetallics also finds, with a wide scatter. That changes its energy above the hull only where elemental Sn is a competing phase."], "structure": {"cell": {"a": 17.784, "b": 4.714, "c": 9.966, "beta": 122.1}, "sites": [["Ba", "2a", 0, 0, 0], ["Ba", "4i", 0.2982, 0, 0.3466], ["Au", "4i", 0.1087, 0, 0.3768], ["Au", "4i", 0.1373, 0, 0.8418], ["Au", "4i", 0.3637, 0, 0.7472], ["Au", "4i", 0.4844, 0, 0.2957], ["Sn", "2c", 0, 0, 0.5], ["Sn", "4i", 0.3251, 0, 0.9839]], "relaxed_in": "r²SCAN", "before_relaxation": {"source": "a calculated one from the Alexandria database", "space_group": "C2/m", "cell": {"a": 17.931, "b": 4.769, "c": 10.074, "beta": 122.13}, "sites": [["Ba", "2a", 0, 0, 0], ["Ba", "4i", 0.2989, 0, 0.3467], ["Au", "4i", 0.1101, 0, 0.3776], ["Au", "4i", 0.1363, 0, 0.8404], ["Au", "4i", 0.3618, 0, 0.7455], ["Au", "4i", 0.4857, 0, 0.2961], ["Sn", "2c", 0, 0, 0.5], ["Sn", "4i", 0.3243, 0, 0.9842]]}}, "values": {"formation_energy_eV_per_atom": -0.596, "energy_above_hull_meV_per_atom": 32, "cohesive_energy_eV_per_atom": 3.69, "band_gap_eV": 0.0, "states_at_fermi_level_per_eV_per_atom": 0.41, "unenhanced_sommerfeld_coefficient_mJ_per_K2_per_mol_of_atoms": 0.97, "density_g_per_cm3": 11.0, "volume_Å3_per_atom": 25.28, "magnetic_order": "none", "formation_energy_with_spin_orbit_eV_per_atom": -0.592, "band_gap_with_spin_orbit_eV": 0.0, "states_at_fermi_level_with_spin_orbit_per_eV_per_atom": 0.42, "dimensions_of_bonding": 3, "is_polar": false, "nearest_neighbours_Å": {"Au–Sn": 2.79, "Ba–Au": 3.18}, "neighbours": {"Ba1": "12 Au at 3.18 to 3.90 Å and 4 Sn at 3.84 Å", "Ba2": "10 Au at 3.32 to 3.61 Å and 5 Sn (2 at 3.68, 2 at 3.87 and 1 at 3.89 Å)", "Au1": "1 Sn at 2.79 Å, 4 Au (2 at 2.82 and 2 at 3.03 Å) and 4 Ba (1 at 3.18, 2 at 3.32 and 1 at 3.54 Å)", "Au2": "4 Sn (2 at 2.79, 1 at 2.85 and 1 at 2.95 Å), 2 Au at 2.99 Å and 3 Ba (1 at 3.54 and 2 at 3.56 Å)", "Au3": "1 Sn at 2.79 Å, 3 Au (2 at 2.82 and 1 at 2.95 Å) and 5 Ba (2 at 3.36, 2 at 3.44 and 1 at 3.51 Å)", "Au4": "3 Sn (1 at 2.89 and 2 at 3.03 Å), 5 Au (1 at 2.95, 2 at 2.99 and 2 at 3.03 Å) and 4 Ba (2 at 3.61 and 2 at 3.90 Å) [1 more Au at 3.81 Å]", "Sn1": "8 Au (2 at 2.79, 2 at 2.95 and 4 at 3.03 Å)", "Sn2": "5 Au (3 at 2.79, 1 at 2.85 and 1 at 2.89 Å), 5 Ba (2 at 3.68, 2 at 3.84 and 1 at 3.89 Å) and 2 Sn at 3.70 Å"}, "lowest_mixture_of_other_formulas": [{"formula": "BaAu2Sn2", "space_group": "P4/nmm", "share_of_atoms": 0.536, "formation_energy_eV_per_atom": -0.641}, {"formula": "BaAu5", "space_group": "P6/mmm", "share_of_atoms": 0.286, "formation_energy_eV_per_atom": -0.486, "structure_is_from": "the Materials Project"}, {"formula": "BaAu2", "space_group": "P6/mmm", "share_of_atoms": 0.179, "formation_energy_eV_per_atom": -0.816, "structure_is_from": "the Materials Project"}], "energy_above_that_mixture_meV_per_atom": 32}, "notes_on_the_results": {"notes": ["Learned potentials relaxed some other structures of this formula and put them higher, and DFT didn't calculate them, so one may still be lower. The nearest is in space group Pnnm, and is estimated to lie about 10 meV per atom higher.", "The relaxed crystal is itself among the listed phases, one from Alexandria.", "No lower state came from starting with parallel spins."]}, "run_times": {"relaxation_and_ground_state": ["The learned potential PET-MAD, first guess at the structure, which DFT may not use (14 atoms): 8 s on 4 vCPUs (AMD EPYC).", "r²SCAN single point, 2 runs (14 atoms): 35 s (96 k-points, light settings) and 47 s (36 k-points, spin-polarised) on 4 vCPUs (Intel Xeon).", "r²SCAN single point, 3 runs (14 atoms): from 12 s (96 k-points, spin-polarised, light settings) to 31 s (288 k-points) on 16 vCPUs (Intel Xeon), summing to 56 s.", "r²SCAN relaxation (14 atoms, 120 k-points, 4 steps): 23 s on 16 vCPUs (Intel Xeon).", "r²SCAN single point with band energies (14 atoms, 135 k-points, bands at 218 k-points): 44 s on 16 vCPUs (Intel Xeon).", "r²SCAN single point with density of states (14 atoms, 72 k-points, 576-point k-mesh for the density of states): 18 s on 16 vCPUs (Intel Xeon).", "r²SCAN+SOC single point with density of states (14 atoms, 72 k-points, 576-point k-mesh for the density of states): 2.2 min on 16 vCPUs (Intel Xeon).", "Together these used 79 vCPU-minutes."]}}